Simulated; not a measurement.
{"title": "Next cycle's ligand exchange, on α-cristobalite SiO₂(101) with 4.9 single silanols per nm²: first MgCp₂ binds at O–H and loses Cp as CpH; then H₂O replaces the grafted group's Cp with OH, releasing CpH; and in this step ZnEt₂ binds at the grafted group's O–H and loses Et as C₂H₆", "sort": "next cycle's ligand exchange", "process": "Steps of this sort occur in a precursor's half-cycle of atomic layer deposition. These molecules and this surface are one of many combinations that were calculated for comparison, and need not be a working process.", "equation": "Mg–O–H* + ZnEt₂ → Mg–O–ZnEt* + C₂H₆", "notation": "A star marks what is bound to the surface. The atoms before a grafted atom count the surface's hydrogens that its ligands have taken, and it may be bonded to more. Cp is cyclopentadienyl and Et is ethyl.", "surface": "α-cristobalite SiO₂(101) with 4.9 single silanols per nm², carrying the product of O–H* + MgCp₂ → O–Mg(C₅H₅)* + CpH, and then of O–Mg(C₅H₅)* + H₂O → O–Mg(OH)* + CpH. Its Mg atom is bonded to two O and one OH of the face's own", "molecules": ["MgCp₂, bis(cyclopentadienyl)magnesium", "H₂O, water", "ZnEt₂, diethylzinc (DEZ)", "C₂H₆, ethane"], "series": [{"series": "on α-cristobalite SiO₂(101) with 4.9 single silanols per nm², at a grafted M–OH: ZnEt₂ binds at O–H and loses Et as C₂H₆", "what_changes": "the hydroxide or amide that is grafted beneath", "here": "Mg(OH)"}], "method": {"slab": "The slab was cut from the bulk crystal, with two sheets of tetrahedra. Its lowest layers are held at the bulk's places, and their cut bonds are capped with H. Its top was annealed with the learned potential PET-MAD-S 1.6, and r²SCAN+rVV10 then chose among several forms. The cell has r²SCAN+rVV10's own lattice constants. For this record DFT relaxed all but the 40 held atoms of the slab's 114 (MgSi₃₂H₁₆O₆₅), in a periodic cell of 12.86 by 12.86 Å at 99° (1.63 nm²) that is 27.5 Å high. Any DFT that went into making the slab beforehand, as for its lattice constants, was done in our DFT code, another plane-wave PAW code.", "dft": "Plane-wave PAW DFT in VASP 6.6.1, with a cutoff of 500 eV, the Γ point alone, Gaussian smearing of 0.01 eV and a dipole correction. Each gas is one molecule in a box, at the same cutoff. The PAW datasets are VASP's C_GW_new, H_GW, Mg, O_GW_new, Si and Zn_GW, whose projectors are applied in real space on slabs. Structures were converged on r²SCAN+rVV10's own forces, to 0.03 eV/Å unless a doubt says otherwise, by our optimiser, in which a learned potential only chooses the next point. Each energy is then a single point from a fresh start, with its total moment held at a whole number. Where a closed shell on a slab had orbitals that polarise easily, or a narrow gap, a start with opposed moments was tried too, and a triplet if that won, if the gap was narrow or, in r²SCAN+rVV10, if one atom had filled and empty levels close together. A molecule with a small gap was tried at other total moments. Other methods began from r²SCAN+rVV10's moments, and on a slab kept an open shell's total. The lowest state is given, and that search can miss a lower one. The values in HSE06-D3(BJ), rev-vdW-DF2 and RPBE are such single points on r²SCAN+rVV10's structures, and not those methods' own minima or saddles. RPBE has no dispersion term, so can put a state that dispersion binds, as it does a large adsorbed molecule, far too high. Short launches in RPBE start each run, seed its spins, and print the charges of r²SCAN+rVV10's orbitals, which they then hold still. Their energies and forces, of which VASP can warn, aren't used.", "search": "Paths were searched with the potential PET-MAD (PET-MAD-S 1.6, learned from r²SCAN without spin), with D3(BJ) added. From 2 choices of reacting atoms it relaxed 224 poses with the bonds half made, tried to climb from 32 of them to saddles, and drove the bonds from 20 other starts, and found 49 paths, repeats included. A second learned potential made 183 further searches for saddles and relaxed 200 poses of the adsorbed gas. 7 of the lowest paths were then tried in DFT. The record gives one that runs downhill from the gas if there is one, and otherwise the lowest, preferring those without side reactions. Each saddle has a negative curvature in DFT, and was followed down on both sides. A lower path, or another reaction altogether, may exist. Any barrier between the gas and the path's start wasn't searched for in DFT.", "zero_point_terms": "They are harmonic, from the vibrations of 20 atoms at and around the reacting bonds, with all the others held. Each is for r²SCAN+rVV10's own states, and needn't suit a method whose value is between others. DFT's are from central differences of 0.03 Å, which soften the turning of an X–H, so that a free H₂'s or HF's reads up to about 200i cm⁻¹. "}, "known_errors": ["This sort of step missed our check against measurements. Against 4 measured apparent activation energies, of silanes with silica's OH and of water with Al–CH₃, with zero-point terms added, r²SCAN+rVV10 was off by 0.27 eV on average (31% of their mean size), and too low in 2. On the same structures the error was 0.26 eV (30%) in HSE06-D3(BJ), 0.28 eV (33%) in rev-vdW-DF2, 0.48 eV (56%) in RPBE. Of 5 differences over 0.3 eV between those cases, r²SCAN+rVV10 had the right sign in 3, and was off by 0.45 eV (55%) on average. One reference was measured in supercritical CO₂, and one is our slope through two measured rates. No barrier of a metal precursor, or on a nitride, was checked. As a rough test of energies, one molecule's ligand exchanges in r²SCAN+rVV10 released this share of a whole cycle's measured heat, which includes the film's condensation: 72% for Al₂O₃. These checks, and any counts of repeated searches, are from calculations in our DFT code, another code. On our DFT code's structures for 81 cases, VASP's barriers and energies differed from that code's by a mean 0.016 eV in r²SCAN+rVV10 (1.4% of their mean size), by 0.009 eV or less in HSE06-D3(BJ) and RPBE (under 1%), and by 0.031 eV in rev-vdW-DF2 (3%). In the 38 quickest of 64 cases that were repeated whole, r²SCAN+rVV10's values differed by a median 0.013 eV (1%). But three of those searches ended with another path or site, and had values up to fourfold, or 1.5 eV, apart.", "In 97 random steps of this kind, searched with one potential, a second search with twice the tries found a path more than 0.1 eV lower, or one with no barrier, in 16, where barriers averaged 0.9 eV. Three slower ones hadn't ended, and neither search can find a mechanism that wasn't among its routes.", "In our DFT code, a finer k-mesh moved barriers and reaction energies by under 0.01 eV on average (under 1%), and by 0.17 eV at most.", "Energies are electronic ones, extrapolated to no smearing, with no zero-point, thermal or entropy terms and no spin–orbit coupling. They hold for this slab and coverage, and the slab's size wasn't varied for this case."], "doubts": ["Some of these results are doubtful; see the notes after them."], "reacting_bonds": {"site_and_mechanism": "at an OH bonded to one Mg, with that group's own hydrogen", "bonds_to_form": ["H114–C124", "Zn115–O113"], "bonds_to_break": ["O113–H114", "Zn115–C124"]}, "outcome": "One saddle was found on the path.", "values": [{"quantity": "barrier", "definition": "The energy of the saddle less that of the path's start.", "eV": {"r²SCAN+rVV10": 0.21, "HSE06-D3(BJ)": 0.25, "rev-vdW-DF2": 0.21, "RPBE": 0.27}, "agreement": "The slab's 3 methods with dispersion span 0.04 eV, or 19% of r²SCAN+rVV10's value.", "zero_point_term_to_add_eV": {"r²SCAN+rVV10": -0.12}}, {"quantity": "saddle's energy from the gas", "definition": "The energy of the saddle less that of the reactants apart. It's negative where the saddle lies below the gas's level.", "eV": {"r²SCAN+rVV10": -0.9, "HSE06-D3(BJ)": -0.83, "rev-vdW-DF2": -0.62, "RPBE": 0.3}, "agreement": "The slab's 3 methods with dispersion agree on the sign, and span 0.28 eV, or 31% of r²SCAN+rVV10's value. RPBE, without dispersion, has the opposite sign to r²SCAN+rVV10.", "zero_point_term_to_add_eV": {"r²SCAN+rVV10": -0.04}}, {"quantity": "reverse barrier", "definition": "The energy of the saddle less that of the path's end.", "eV": {"r²SCAN+rVV10": 1.62, "HSE06-D3(BJ)": 1.62, "rev-vdW-DF2": 1.55, "RPBE": 1.5}, "agreement": "The slab's 3 methods with dispersion span 0.07 eV, or 4% of r²SCAN+rVV10's value.", "zero_point_term_to_add_eV": {"r²SCAN+rVV10": -0.14}}, {"quantity": "largest rise", "definition": "Each method's own largest rise from one state to a later one, between the reactants and the products, among the states that it calculated. In r²SCAN+rVV10 it's from the path's start to the saddle.", "eV": {"r²SCAN+rVV10": 0.21, "HSE06-D3(BJ)": 0.25, "rev-vdW-DF2": 0.21, "RPBE": 0.3}, "agreement": "The slab's 3 methods with dispersion span 0.04 eV, or 19% of r²SCAN+rVV10's value.", "zero_point_term_to_add_eV": {"r²SCAN+rVV10": -0.12}}, {"quantity": "adsorption energy", "definition": "The energy of the path's start less that of the reactants apart. It's negative where the gas binds. The value includes a change of the surface's own, in which O105–H109 parted. Only places near the reacting sites were searched.", "eV": {"r²SCAN+rVV10": -1.11, "HSE06-D3(BJ)": -1.08, "rev-vdW-DF2": -0.82, "RPBE": 0.03}, "agreement": "The slab's 3 methods with dispersion agree on the sign, and span 0.29 eV, or 26% of r²SCAN+rVV10's value.", "zero_point_term_to_add_eV": {"r²SCAN+rVV10": 0.08}}, {"quantity": "reaction energy", "definition": "The energy of the products apart less that of the reactants apart. It's negative where the step releases energy. The surface after was relaxed from this path's end, and may not be in its lowest form.", "eV": {"r²SCAN+rVV10": -2.34, "HSE06-D3(BJ)": -2.3, "rev-vdW-DF2": -2.07, "RPBE": -1.62}, "agreement": "The slab's 3 methods with dispersion agree on the sign, and span 0.27 eV, or 12% of r²SCAN+rVV10's value. RPBE, without dispersion, has the same sign as r²SCAN+rVV10.", "zero_point_term_to_add_eV": {"r²SCAN+rVV10": 0.07}}, {"quantity": "reaction energy to the lowest product found", "definition": "The same equation's energy, to the lowest product of a separate search over sites and conformers, which a learned potential proposed and DFT relaxed. No path to that product was calculated. This case's series take this value. Its route or site, before it relaxed: at an OH on Mg, with the proton of a neighbour, an OH bonded to one Si, with the protons on and beside the graft free to move. In it O104 is bonded to H108, Si81 and Mg112; O105 is bonded to Si82, Mg112 and Zn115; H108 is bonded to O104; O113 is bonded to H114, Zn115 and Mg112; H114 is bonded to O113; Zn115 is bonded to O113, C124 and O105.", "eV": {"r²SCAN+rVV10": -2.41, "HSE06-D3(BJ)": -2.37, "rev-vdW-DF2": -2.16, "RPBE": -1.74}, "agreement": "The slab's 3 methods with dispersion agree on the sign, and span 0.25 eV, or 10% of r²SCAN+rVV10's value. RPBE, without dispersion, has the same sign as r²SCAN+rVV10."}, {"quantity": "reaction energy before anything leaves", "definition": "The energy of the path's end less that of the reactants apart.", "eV": {"r²SCAN+rVV10": -2.52, "HSE06-D3(BJ)": -2.45, "rev-vdW-DF2": -2.17, "RPBE": -1.2}, "agreement": "The slab's 3 methods with dispersion agree on the sign, and span 0.35 eV, or 14% of r²SCAN+rVV10's value. RPBE, without dispersion, has the same sign as r²SCAN+rVV10.", "zero_point_term_to_add_eV": {"r²SCAN+rVV10": 0.1}}, {"quantity": "desorption energy of what leaves", "definition": "The energy of the products apart less that of the path's end. It includes the surface's relaxation afterwards, and no barrier to it was searched for.", "eV": {"r²SCAN+rVV10": 0.18, "HSE06-D3(BJ)": 0.15, "rev-vdW-DF2": 0.1, "RPBE": -0.42}, "agreement": "The slab's 3 methods with dispersion agree on the sign, and span 0.08 eV, or 44% of r²SCAN+rVV10's value. RPBE, without dispersion, has the opposite sign to r²SCAN+rVV10.", "zero_point_term_to_add_eV": {"r²SCAN+rVV10": -0.03}}], "rate_constants": {"about": "log₁₀ of rates in s⁻¹ over one saddle at one site, by harmonic transition-state theory. Each takes its method's energies, and r²SCAN+rVV10's quantum vibrations of the atoms that the zero-point terms cover, with those under 50 cm⁻¹ raised to that. The spread is that of the methods with dispersion. It isn't the whole error, since tunnelling, other paths, anharmonic motion and the other atoms' entropy are left out. None is given where a barrier is too low for the theory, or from a molecule that the method binds by under 3kT. They haven't been checked against measurements, and aren't rates of growth or etching.", "tables": [{"of": "From the path's start over the saddle. The molecule can desorb instead, so this doesn't rank gases by how readily they react.", "rates": [{"celsius": 100, "log10_per_second": {"r²SCAN+rVV10": 11.0, "HSE06-D3(BJ)": 10.4, "rev-vdW-DF2": 11.0, "RPBE": null}, "spread_in_decades": 0.6}, {"celsius": 200, "log10_per_second": {"r²SCAN+rVV10": 11.3, "HSE06-D3(BJ)": 10.8, "rev-vdW-DF2": 11.3, "RPBE": null}, "spread_in_decades": 0.5}, {"celsius": 300, "log10_per_second": {"r²SCAN+rVV10": 11.5, "HSE06-D3(BJ)": 11.0, "rev-vdW-DF2": 11.5, "RPBE": null}, "spread_in_decades": 0.5}, {"celsius": 400, "log10_per_second": {"r²SCAN+rVV10": 11.6, "HSE06-D3(BJ)": 11.2, "rev-vdW-DF2": 11.6, "RPBE": null}, "spread_in_decades": 0.4}]}, {"of": "Backwards from the path's end over the saddle. The molecule can desorb instead, so this doesn't rank gases by how readily they react.", "rates": [{"celsius": 100, "log10_per_second": {"r²SCAN+rVV10": -7.9, "HSE06-D3(BJ)": -7.9, "rev-vdW-DF2": null, "RPBE": null}}, {"celsius": 200, "log10_per_second": {"r²SCAN+rVV10": -3.7, "HSE06-D3(BJ)": null, "rev-vdW-DF2": null, "RPBE": null}}, {"celsius": 300, "log10_per_second": {"r²SCAN+rVV10": -0.9, "HSE06-D3(BJ)": null, "rev-vdW-DF2": null, "RPBE": null}}]}]}, "notes": ["In the search for the lowest product the protons around the graft could move. So its bridging O usually keeps an H, with a neighbouring group having lost one instead, and the graft can gain a further bond to the surface. The equation shows neither.", "HSE06-D3(BJ)'s exact exchange is on VASP's coarser grid (PRECFOCK = Fast). "], "states": {"about": "All of these are r²SCAN+rVV10's, unless a key names another method. An atom's number is its place in the cell, and a bonded neighbour is any atom within about 1.3 times the sum of the covalent radii, which at a saddle can be a mere contact. Energies count from the surface before the step, with any arriving gas far away. An imaginary wavenumber is from DFT's curvature along a direction that the optimiser's model gave, so its size is roughly a lower limit. Stiff vibrations are the harmonic ones above 1300 cm⁻¹, of the atoms around the reacting bonds alone. A slab's gap and edges are those of the whole thin slab at its k-points, surface states and underside included, so they aren't the material's own. Where a molecule has no bound empty level, its LUMO is a state of its box. The dipole is the whole cell's, and is positive where its positive end is on top. Bader's charges are from VASP's smooth valence density, in basins that critic2 found, and in tests lay up to 0.23 e from those of our DFT code (about 6% of Si's, and 10% of H's). ", "in_order": [{"state": "the surface before the step", "is": "a minimum", "lengths_Å": {"O113–H114": 0.95}, "stiff_vibrations_per_cm": [2422, 3918], "bonded_neighbours_Å": {"O113": "H114 0.95, Mg112 1.84", "H114": "O113 0.95"}, "bader_charges_e": {"O113": -1.4, "H114": 0.62}, "gap_eV": {"r²SCAN+rVV10": 5.62, "HSE06-D3(BJ)": 6.67}, "band_edges_from_the_vacuum_eV": {"r²SCAN+rVV10": {"highest_filled": -7.2, "lowest_empty": -1.58}, "HSE06-D3(BJ)": {"highest_filled": -8.13, "lowest_empty": -1.46}}, "dipole_e_Å": -0.01}, {"state": "the arriving gas", "is": "a molecule of ZnC₄H₁₀", "lengths_Å": {"Zn115–C124": 1.93}, "bonded_neighbours_Å": {"Zn115": "C117 1.93, C124 1.93", "C124": "H129 1.10, H128 1.10, C123 1.53, Zn115 1.93"}, "bader_charges_e": {"Zn115": 0.74, "C124": -0.28}, "homo_lumo_gap_eV": {"r²SCAN+rVV10": 5.14, "HSE06-D3(BJ)": 5.56}}, {"state": "the path's start", "is": "a minimum", "energy_eV": -1.11, "lengths_Å": {"H114–C124": 2.14, "Zn115–O113": 2.93, "O113–H114": 0.99, "Zn115–C124": 1.99}, "bonded_neighbours_Å": {"O113": "H109 0.96, H114 0.99, Mg112 2.04", "H114": "O113 0.99", "Zn115": "C117 1.96, C124 1.99, O98 2.18", "C124": "H129 1.10, H128 1.10, C123 1.53, Zn115 1.99"}, "bader_charges_e": {"O113": -1.34, "H114": 0.68, "Zn115": 0.84, "C124": -0.36, "sum over the atoms from the gas": 0.01}, "gap_eV": {"r²SCAN+rVV10": 4.07, "HSE06-D3(BJ)": 4.7}, "dipole_e_Å": 0.33, "other_bonds_since_the_reactants": "O98–Zn115, O105–Mg112 and H109–O113 formed, and O105–H109 parted"}, {"state": "the saddle", "is": "a saddle", "energy_eV": -0.9, "lengths_Å": {"H114–C124": 1.5, "Zn115–O113": 2.68, "O113–H114": 1.18, "Zn115–C124": 2.11}, "angles_deg": {"O113–H114–C124": 168, "Zn115–C124–H114": 63, "H114–O113–Zn115": 42, "C124–Zn115–O113": 66}, "imaginary_wavenumber_per_cm": 774, "bonded_neighbours_Å": {"O113": "H109 0.96, H114 1.18, Mg112 1.96", "H114": "O113 1.18", "Zn115": "C117 1.95, C124 2.11, O98 2.04", "C124": "H129 1.10, H128 1.11, C123 1.53, Zn115 2.11"}, "bader_charges_e": {"O113": -1.33, "H114": 0.49, "Zn115": 0.93, "C124": -0.38}, "gap_eV": {"r²SCAN+rVV10": 4.16, "HSE06-D3(BJ)": 4.87}, "dipole_e_Å": 0.21, "other_bonds_since_the_reactants": "O98–Zn115, O105–Mg112 and H109–O113 formed, and O105–H109 parted"}, {"state": "the path's end", "is": "a minimum", "energy_eV": -2.52, "lengths_Å": {"H114–C124": 1.1, "Zn115–O113": 1.95, "O113–H114": 3.03, "Zn115–C124": 3.05}, "bonded_neighbours_Å": {"O113": "H109 0.96, Mg112 1.94, Zn115 1.95", "H114": "C124 1.10", "Zn115": "C117 1.94, O113 1.95, O98 2.01", "C124": "H129 1.09, H128 1.10, H114 1.10, C123 1.52"}, "bader_charges_e": {"O113": -1.35, "H114": -0.05, "Zn115": 1.0, "C124": 0.15}, "gap_eV": {"r²SCAN+rVV10": 4.51, "HSE06-D3(BJ)": 5.19}, "dipole_e_Å": 0.23, "other_bonds_since_the_reactants": "O98–Zn115, O105–Mg112 and H109–O113 formed, and O105–H109 parted"}, {"state": "the surface after the step", "is": "a minimum", "lengths_Å": {"Zn115–O113": 1.93}, "bonded_neighbours_Å": {"O113": "H109 0.96, Zn115 1.93, Mg112 1.94", "Zn115": "O113 1.93, O98 2.01, C117 1.93"}, "bader_charges_e": {"O113": -1.4, "Zn115": 1.0}, "gap_eV": {"r²SCAN+rVV10": 4.63, "HSE06-D3(BJ)": 5.26}, "band_edges_from_the_vacuum_eV": {"r²SCAN+rVV10": {"highest_filled": -5.99, "lowest_empty": -1.37}, "HSE06-D3(BJ)": {"highest_filled": -6.55, "lowest_empty": -1.28}}, "dipole_e_Å": 0.26, "other_bonds_since_the_reactants": "O98–Zn115, O105–Mg112 and H109–O113 formed, and O105–H109 parted"}, {"state": "the leaving gas", "is": "a molecule of C₂H₆", "lengths_Å": {"H114–C124": 1.09}, "bonded_neighbours_Å": {"H114": "C124 1.09", "C124": "H114 1.09, H129 1.09, H128 1.09, C123 1.52"}, "bader_charges_e": {"H114": -0.03, "C124": 0.11}, "homo_lumo_gap_eV": {"r²SCAN+rVV10": 8.33, "HSE06-D3(BJ)": 8.75}}]}, "structures": {"about": "Positions in Å of the reacting groups and the atoms that hold them, with the vacuum along +z. The slab is periodic in its plane, so two bonded atoms may be printed a cell apart. The minima and saddles are r²SCAN+rVV10's.", "the path's start": "O98 1.41 11.32 13.85; H109 1.91 13.38 16.80; Mg112 2.47 12.87 14.33; O113 2.47 12.72 16.36; H114 2.18 11.84 16.68; Zn115 0.34 10.84 15.68; C116 -2.55 11.12 16.33; C117 -1.38 11.78 15.59; H118 -3.48 11.70 16.27; H119 -2.77 10.13 15.91; H120 -2.33 10.97 17.39; H121 -1.19 12.79 16.00; H122 -1.62 11.90 14.53; C123 3.04 9.45 16.10; C124 1.66 9.76 16.69; H125 3.74 10.28 16.27; H126 3.51 8.57 16.54; H127 2.99 9.28 15.02; H128 1.09 8.82 16.73; H129 1.76 10.03 17.76", "the saddle": "O98 1.39 11.33 13.83; H109 2.00 13.01 17.02; Mg112 2.42 12.90 14.41; O113 2.34 12.45 16.32; H114 1.98 11.34 16.48; Zn115 0.33 10.86 15.51; C116 -2.32 9.94 16.24; C117 -1.57 11.19 15.77; H118 -3.39 10.13 16.38; H119 -2.24 9.12 15.52; H120 -1.93 9.57 17.20; H121 -1.68 11.99 16.51; H122 -2.02 11.58 14.85; C123 3.22 9.48 16.16; C124 1.81 9.85 16.63; H125 3.96 10.20 16.54; H126 3.53 8.49 16.49; H127 3.28 9.48 15.06; H128 1.14 9.02 16.35; H129 1.75 9.86 17.73", "the path's end": "O98 1.35 11.35 13.78; H109 1.79 12.69 17.00; Mg112 2.42 12.87 14.43; O113 1.90 12.21 16.18; H114 1.13 9.34 16.77; Zn115 0.30 11.32 15.50; C116 -1.97 9.51 16.05; C117 -1.56 10.98 15.92; H118 -3.04 9.41 16.26; H119 -1.77 8.95 15.14; H120 -1.43 9.01 16.86; H121 -1.79 11.52 16.85; H122 -2.16 11.46 15.14; C123 2.72 8.40 15.61; C124 1.28 8.50 16.08; H125 3.42 8.33 16.45; H126 2.88 7.53 14.98; H127 3.00 9.28 15.02; H128 0.60 8.61 15.24; H129 0.97 7.60 16.62"}, "notes_on_the_results": {"doubts": ["By the path's start, O105–H109 parted too. The equation doesn't show that, and the energies include it.", "The prepared hydroxide is metastable. "]}, "run_times": ["search for the lowest product with the learned potential PET-MAD and D3(BJ), 3 runs (125 to 133 atoms): 684 to 857 s each on 16 vCPUs (AMD EPYC).", "first guesses at the step's saddles with the learned potential PET-MAD and D3(BJ), 3 runs (125 to 133 atoms): 421 to 649 s each on 16 vCPUs (AMD EPYC, Intel Xeon).", "relaxations with a learned potential, and not DFT, 4 runs (114 to 129 atoms): 32 to 51 s each on one shared H100.", "checks of the proposed structures with the learned potential PET-MAD and D3(BJ), 4 runs (125 to 133 atoms): 75 to 423 s each on 8 vCPUs (AMD EPYC, Intel Xeon).", "r²SCAN+rVV10 relaxation in VASP, with the learned potential PET-MAD choosing the steps (112 atoms): 765 s on 16 vCPUs (AMD EPYC).", "r²SCAN+rVV10 single point in VASP, after a rough start in RPBE, 24 runs (112 to 129 atoms): 220 to 919 s each on 32 vCPUs (AMD EPYC, Intel Xeon).", "r²SCAN+rVV10 relaxation of a molecule in VASP, with the learned potential PET-MAD choosing the steps, 8 runs (3 to 21 atoms): 92 to 7,446 s each on 8 vCPUs (AMD EPYC, Intel Xeon).", "r²SCAN+rVV10 single point of a molecule in VASP, after a rough start in RPBE, 5 runs (3 to 21 atoms): 86 to 295 s each on 8 vCPUs (AMD EPYC, Intel Xeon).", "r²SCAN+rVV10 relaxation in VASP, with the learned potential PET-MAD choosing the steps, 20 runs (114 to 129 atoms): 321 to 6,044 s each on 32 vCPUs (AMD EPYC, Intel Xeon).", "search for the step's paths with the learned potential PET-MAD and D3(BJ) (129 atoms): 4,433 s on 16 vCPUs (Intel Xeon).", "searches for saddles and their ends with a learned potential, and not DFT, 3 runs (129 atoms): 21 to 88 s each on one shared H100.", "turning groups about their bonds, with no energies: 3 s on 4 vCPUs (Intel Xeon).", "r²SCAN+rVV10 search for saddles and their ends in VASP, with the learned potential PET-MAD choosing the steps (129 atoms): 13,008 s on 32 vCPUs (Intel Xeon).", "relaxations with the learned potential PET-MAD and D3(BJ) (121 atoms): 260 s on 16 vCPUs (AMD EPYC).", "rev-vdW-DF2 single point in VASP, after a rough start in RPBE, 6 runs (114 to 129 atoms): 298 to 638 s each on 16 vCPUs (AMD EPYC, Intel Xeon).", "RPBE single point in VASP, after a rough start in RPBE, 6 runs (114 to 129 atoms): 229 to 566 s each on 16 vCPUs (AMD EPYC, Intel Xeon).", "HSE06-D3(BJ) single point in VASP, after a rough start in RPBE, 6 runs (114 to 129 atoms): 348 to 584 s each on 32 vCPUs (AMD EPYC, Intel Xeon).", "rev-vdW-DF2 single point of a molecule in VASP, after a rough start in RPBE, 2 runs (8 to 15 atoms): 37 to 184 s each on 8 vCPUs (AMD EPYC, Intel Xeon).", "RPBE single point of a molecule in VASP, after a rough start in RPBE, 2 runs (8 to 15 atoms): 21 to 129 s each on 8 vCPUs (AMD EPYC, Intel Xeon).", "HSE06-D3(BJ) single point of a molecule in VASP, after a rough start in RPBE, 2 runs (8 to 15 atoms): 25 to 168 s each on 8 vCPUs (AMD EPYC).", "r²SCAN+rVV10 force constants by finite differences in VASP, 5 runs (114 to 129 atoms): 2,842 to 31,842 s each on 32 vCPUs (AMD EPYC, Intel Xeon).", "r²SCAN+rVV10 force constants by finite differences in VASP, 2 runs (8 to 15 atoms): 1,157 to 8,311 s each on 8 vCPUs (AMD EPYC, Intel Xeon)."]}